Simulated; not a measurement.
{"formula": "HfS2", "space_group": "R-3m", "property": "point defect", "of": {"defect": "Ta on Hf's site"}, "method": {"name": "HSE06 supercell at one k-point, with the atoms held where r²SCAN+rVV10 left them after a search in PBEsol, and corrected for its size", "program": "VASP 6.6.1, with our DFT code for the band gap and the permittivities, and pydefect 0.10.1 for the correction", "known_error": "Twenty donors' levels were 0.13 eV from measured ones on average, but the eight deeper than 0.1 eV were 0.3 off and the worst 1.2."}, "notes": ["Charges from +1 to −1 were calculated, in a supercell of 48 atoms whose images lie 10.3 Å apart. There, at one mean-value k-point, away from Γ, VASP relaxed eight defect structures with PBEsol, and then, with r²SCAN+rVV10, the best at each charge that the defect held. A relaxation stops, often at its first step in the second functional, once it is predicted to gain under 4 meV more in the first or 8 meV in the second, and that gain is counted. One that runs out of steps may have up to 50 meV left. The size correction (after Kumagai and Oba) uses a static permittivity of 5 to 36 by axis.", "VASP then ran HSE06 on four of the defect's structures and on the perfect cell, with the atoms held. Those are the states that were stable in r²SCAN or might become so, and the hybrid hasn't tested any other charge. The valence-band top is the perfect cell's highest level, moved by r²SCAN's step from its k-point to the true top, and the gap of 1.8 eV is HSE06's by our DFT code. These values leave out spin–orbit coupling, which hardly changes the ground state's gap.", "Where Ta has a partly filled d or f shell, its levels are less sure, since its structures and spins are r²SCAN's, and a hybrid too can misplace such a shell.", "Only the nearest neighbours are listed, so longer bonds may be left out.", "The remaining notes are on the crystal's structure and ground state.", "The gap in r²SCAN+rVV10 is typically 20 to 30% too narrow, by our tests."], "caution": "The crystal's structure or ground state is in some doubt; see the notes after the results.", "structure": {"cell": {"a": 3.633, "c": 18.021}, "sites": [["Hf", "3a", 0, 0, 0], ["S", "6c", 0, 0, 0.2536]], "relaxed_in": "r²SCAN+rVV10", "starting_structure": "a calculated one from the Alexandria database"}, "values": {"host_band_gap_eV": 1.78, "stable_charges": [1, 0], "further_charges_may_be_stable": true, "transition_levels": [{"charges": "+1/0", "above_valence_band_eV": 1.45, "below_conduction_band_eV": 0.33}]}, "ground_state": {"method": "r²SCAN+rVV10", "program": "our DFT code", "energy_above_hull_meV_per_atom": 7, "magnetic_order": "none"}, "notes_on_the_results": {"notes": ["As the Fermi level rises through the gap, the defect's charge goes from +1 to 0. (+1/0) lies 1.45 eV above the valence-band top and 0.33 eV below the conduction-band bottom. No negative state was found to be stable in the gap (but no starting structure put a second electron into the first one's distortion).", "Counting from the valence-band top, the study from r²SCAN+rVV10's energies, in the same gap, has (+1/0) at 1.38 eV. That study's energy at a charge of 0 isn't plain r²SCAN's, whose self-interaction tends to spread a carrier. The trapped electron's energy is taken from its orbital, as calculated in the same structure without that carrier. Not all of that study's levels are settled.", "At a charge of +1, it has 6 S at 2.46 Å, where Hf had 6 S at 2.54 Å. At a charge of 0, with one unpaired electron and 66% of the atoms' spin on one Ta, it has 6 S at 2.46 to 2.50 Å, where Hf had 6 S at 2.54 Å.", "With self-interaction taken out, the study in r²SCAN traps an electron 0.40 eV from the conduction-band bottom, at a charge of 0. Methods can differ by half an eV or more on such a carrier, even on one structure.", "The remaining notes are on the crystal's structure and ground state.", "The crystal lies 7 meV per atom above another structure of this formula, in space group P-3m1."]}, "run_times": {"this_property": ["Our DFT code, r²SCAN single point, 2 runs (3 atoms): 3 s (196 k-points) and 4 s (500 k-points) on 4 vCPUs (AMD EPYC).", "Our DFT code, r²SCAN single point with band energies, 3 runs (3 atoms): from 5 s (196 k-points, bands at 16 k-points) to 6 s (196 k-points, bands at 99 k-points) on 4 vCPUs (AMD EPYC), summing to 16 s.", "Our DFT code, HSE06 single point with band energies (3 atoms, 256 k-points, bands at 3 k-points): 31 s on 16 vCPUs (AMD EPYC).", "Our DFT code, r²SCAN DFPT Γ-point phonons, permittivity and Born charges with their ground state (3 atoms, 242 k-points, further k-points of its own for the field's response): 21 s on 4 vCPUs (AMD EPYC).", "pydefect, finite-size charge corrections, 14 runs: 2 to 4 s each on 4 vCPUs, summing to 39 s.", "Its runs, timed or not, include those on the perfect crystal, and the semilocal search for the defect's structures."]}}